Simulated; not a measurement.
{"material": "amorphous SiO₂/largely crystalline HfO₂ with an oxide layer of 75% Lu and 25% Sc", "family": "dipole layers between amorphous silica and largely crystalline hafnia", "design": {"dopant": "Sc", "codopant": "Lu", "share": 75}, "added_cations_1e14_per_cm2": {"Lu": 5.44, "Sc": 1.81}, "method": "Learned potentials made this structure. NEP89 quenched the two films, and PET-MAD relaxed them, and then, with every mass set to 25 u, melted the middle of the stack at 5000 K, held it at 3200 K for 4.5 ps, cooled it to 1400 K in 9 ps and then to 100 K, and relaxed it. r²SCAN at 500 eV (PAW, Γ point, dipole correction) then relaxed it for up to 12 steps, towards 0.12 eV/Å. Atoms tagged 0 stayed where the potentials put them, and those tagged 2 moved as one body. The undoped stacks' and crystalline oxides' values were calculated beforehand in the DFT code, with the same PAW files. A threshold shift is the vacuum step of a blank, which is the same stack with a layer of HfO₂, less this stack's.", "check_against_measurements": "This method missed its check: for six elements, differences between mean shifts were 0.32 V off, where 0.25 was allowed and predicting no change gives 0.44. That supports a large change's direction, and not its size. The other quantities are unchecked. No measured shift was compared for Lu. Measured with Sc alone, in other stacks: −0.05 V for a whole film of its oxide, with fixed charge taken out (Adachi et al., ECS Transactions 11(4), 157, 2007).", "limits": "There is no silicon channel, gate metal or fixed charge, and the layer was put at the interface by hand. The potentials have no explicit long-range electrostatics. PET-MAD's energies favour large dipoles more than r²SCAN's do, so it probably exaggerates differences between layers. The slab's free faces can set its gap. The melt's height is fixed by an assumed volume for each oxide, which the added thickness mostly repeats.", "note": "This is one small glass. Its step scatters from glass to glass by 0.6 to 1.2 V, depending on the layer, so only the mean of many is a prediction. A state's shares are as the DFT code divides it among the atoms, and another division would give other shares.", "zero_of_the_shifts": "The blank only adds HfO₂ to HfO₂, which should shift nothing, yet its vacuum step lies 0.26 ± 0.05 V from that of the stack with no layer, for an unknown cause. So the zero of these shifts is unsure by about that much, and those from the blank were mostly more negative than the measured ones. This layer's mean shift is negative from the blank and positive from the stack with no layer, so the calculation doesn't show which way it moves a threshold.", "threshold_shift_of_all_cells_V": {"mean": -0.256, "standard_error": 0.078, "cells": 124, "mean_from_the_stack_with_no_layer": 0.012}, "r2SCAN": {"vacuum_step_hafnia_less_silica_eV": -1.202, "slab_gap_eV": 3.819, "highest_filled_state_shares": {"O": 0.94, "Si": 0.0, "Hf": 0.04, "Lu": 0.02, "Sc": 0.0}, "lowest_empty_state_shares": {"O": 0.41, "Si": 0.0, "Hf": 0.58, "Lu": 0.0, "Sc": 0.0}, "threshold_shift_V": -0.291, "largest_force_left_eV_per_angstrom": 0.09, "dopants": {"Lu": {"effective_coordination_number": 4.88, "oxygen_bond_angstrom": 2.197, "share_of_its_oxygens_on_Si": 0.32, "share_of_its_oxygens_on_Hf": 0.68}, "Sc": {"effective_coordination_number": 4.92, "oxygen_bond_angstrom": 2.08, "share_of_its_oxygens_on_Si": 0.0, "share_of_its_oxygens_on_Hf": 0.89}}, "Si_O_Si_bridges": 44, "oxygens_on_one_Si": 8, "O_O_bonds": 0}, "HSE06_on_that_structure": {"vacuum_step_hafnia_less_silica_eV": -1.348, "slab_gap_eV": 4.857}, "structure_from_the_learned_potentials": {"cell_angstrom": [10.5, 10.5, 29.0], "elements": "O Si Si O O Si Si O O Si O O Si O O O O O Si O O O O O O O O O Si O O Si O O O Si Si O O O Si O O O Si O O Si O O Si Si Si O Si O O O O Si O O Si Si Si O Si Si O O O O Hf Hf O Hf Hf O O O Hf Hf O O O O O O O O O O Hf O O O Hf Hf Hf O O O O O O Hf O Hf O O O O O O O O O Hf Hf Hf O O O Hf O O O Hf O O Hf Hf Hf O O Hf O O Hf O O Hf O Hf Lu O Lu Lu Lu O Lu O O O O Sc Lu O O O O O Sc O", "tags": "10001011111010010011000010101010111011110000100001011100011010100010011012111211221212221212222112122111222112121122222121111112121121222211112211111111111111111111", "positions_angstrom": [[10.376, 0.295, 9.768], [2.773, 7.508, 6.077], [5.548, 6.995, 6.881], [3.584, 1.217, 7.822], [2.556, 0.615, 10.119], [3.217, 6.475, 8.588], [9.532, 5.493, 10.548], [7.156, 6.898, 12.845], [4.665, 9.791, 9.345], [4.963, 9.198, 10.84], [8.273, 2.475, 9.24], [2.497, 7.604, 7.677], [1.061, 1.374, 10.13], [8.548, 8.969, 5.919], [0.393, 4.509, 6.656], [1.651, 7.706, 12.406], [6.854, 7.806, 7.393], [10.115, 5.268, 9.019], [3.958, 0.749, 9.277], [1.066, 2.261, 11.54], [9.142, 8.653, 8.49], [6.147, 5.694, 6.12], [2.276, 0.732, 5.69], [8.913, 0.657, 7.457], [10.045, 5.931, 15.756], [10.33, 0.14, 5.312], [1.171, 2.538, 9.017], [8.212, 4.478, 7.363], [1.833, 9.079, 11.46], [4.796, 1.503, 5.54], [8.541, 6.76, 10.693], [2.027, 4.667, 6.61], [2.695, 6.52, 10.132], [4.597, 1.159, 18.508], [5.047, 1.845, 9.774], [0.05, 9.358, 8.91], [5.236, 3.458, 9.537], [1.16, 10.194, 12.345], [5.772, 10.354, 11.68], [3.479, 8.951, 11.412], [6.69, 4.342, 6.82], [7.545, 0.778, 5.196], [4.416, 7.71, 5.925], [2.776, 3.269, 6.2], [7.328, 0.105, 11.254], [5.593, 3.934, 7.963], [2.401, 5.958, 5.642], [9.656, 5.201, 7.472], [9.346, 6.672, 6.861], [7.823, 1.623, 11.681], [8.824, 0.057, 5.924], [7.453, 7.714, 11.497], [1.93, 6.364, 11.585], [1.005, 8.621, 10.057], [1.202, 10.078, 6.017], [2.55, 5.073, 8.098], [4.798, 6.534, 8.242], [0.502, 5.614, 11.262], [3.908, 4.106, 10.07], [6.364, 1.635, 5.953], [6.486, 3.792, 10.544], [6.475, 1.238, 7.535], [7.867, 2.98, 10.73], [3.366, 1.736, 6.307], [7.773, 1.135, 8.519], [0.888, 9.844, 7.608], [6.173, 7.121, 14.142], [8.456, 7.984, 7.185], [6.737, 3.186, 5.708], [6.012, 7.942, 10.73], [7.444, 0.04, 9.64], [1.851, 8.677, 5.424], [3.033, 1.32, 17.009], [4.601, 2.25, 23.378], [8.3, 9.103, 17.609], [1.058, 3.937, 19.375], [0.955, 0.521, 19.414], [2.85, 1.101, 23.802], [2.059, 7.439, 15.755], [8.368, 6.125, 17.64], [2.848, 10.167, 22.275], [6.353, 10.165, 22.273], [9.969, 4.927, 20.236], [4.6, 3.502, 21.796], [2.711, 10.342, 20.223], [6.353, 8.793, 23.743], [9.851, 8.792, 23.754], [8.111, 8.754, 21.792], [4.902, 8.037, 13.825], [2.848, 6.354, 23.803], [6.336, 2.288, 19.881], [4.601, 0.778, 21.987], [9.848, 4.912, 22.279], [8.1, 6.03, 21.983], [6.352, 1.1, 23.801], [2.381, 2.264, 18.965], [8.145, 5.722, 19.572], [4.6, 7.5, 23.375], [1.144, 7.552, 19.807], [1.092, 8.754, 21.792], [8.103, 3.504, 21.794], [10.38, 2.274, 19.751], [6.589, 7.36, 19.429], [0.532, 3.914, 17.403], [1.1, 0.781, 21.986], [2.847, 4.913, 22.281], [4.599, 6.027, 21.988], [4.749, 6.063, 19.306], [6.308, 5.036, 20.244], [6.352, 3.542, 23.749], [4.428, 2.524, 16.219], [8.102, 0.781, 21.983], [2.181, 0.586, 15.261], [9.495, 7.434, 19.844], [1.099, 3.503, 21.799], [2.846, 8.793, 23.743], [6.35, 6.352, 23.802], [8.102, 2.248, 23.377], [6.35, 4.914, 22.278], [4.908, 4.605, 16.232], [4.601, 8.752, 21.792], [2.927, 4.904, 15.588], [3.006, 4.606, 20.139], [7.993, 8.871, 19.56], [0.843, 0.738, 17.443], [3.33, 7.51, 19.676], [4.832, 3.962, 18.36], [8.102, 7.5, 23.374], [8.226, 3.787, 18.765], [9.846, 3.54, 23.753], [8.321, 2.033, 19.838], [1.36, 5.679, 16.552], [1.097, 7.501, 23.376], [4.771, 6.257, 17.387], [9.847, 6.348, 23.804], [9.851, 10.162, 22.277], [9.85, 1.097, 23.804], [1.098, 6.029, 21.988], [4.314, 2.761, 19.823], [9.757, 1.478, 14.986], [7.231, 7.602, 15.266], [8.838, 7.638, 16.319], [2.85, 3.543, 23.754], [1.099, 2.247, 23.381], [0.893, 1.231, 13.675], [2.727, 5.374, 12.522], [6.259, 2.266, 17.606], [8.888, 4.224, 16.753], [1.898, 3.949, 10.278], [8.948, 4.111, 11.169], [4.391, 9.493, 19.283], [8.196, 1.349, 17.913], [8.091, 9.224, 11.747], [10.178, 9.086, 15.808], [6.829, 3.855, 16.272], [9.501, 0.405, 16.555], [3.336, 6.669, 14.166], [1.335, 6.021, 18.544], [3.363, 9.868, 17.344], [9.58, 10.361, 20.125], [6.426, 10.02, 20.13], [0.999, 8.986, 18.577], [1.653, 9.288, 16.397], [5.382, 5.723, 14.577]]}, "structure_after_r2SCAN": {"cell_angstrom": [10.5, 10.5, 29.0], "elements": "O Si Si O O Si Si O O Si O O Si O O O O O Si O O O O O O O O O Si O O Si O O O Si Si O O O Si O O O Si O O Si O O Si Si Si O Si O O O O Si O O Si Si Si O Si Si O O O O Hf Hf O Hf Hf O O O Hf Hf O O O O O O O O O O Hf O O O Hf Hf Hf O O O O O O Hf O Hf O O O O O O O O O Hf Hf Hf O O O Hf O O O Hf O O Hf Hf Hf O O Hf O O Hf O O Hf O Hf Lu O Lu Lu Lu O Lu O O O O Sc Lu O O O O O Sc O", "tags": "10001011111010010011000010101010111011110000100001011100011010100010011012111211221212221212222112122111222112121122222121111112121121222211112211111111111111111111", "positions_angstrom": [[10.379, 0.298, 9.756], [2.773, 7.508, 6.077], [5.548, 6.995, 6.881], [3.584, 1.217, 7.822], [2.558, 0.585, 10.096], [3.217, 6.475, 8.588], [9.519, 5.515, 10.527], [7.353, 6.836, 12.699], [4.678, 9.792, 9.346], [4.983, 9.199, 10.841], [8.258, 2.483, 9.239], [2.497, 7.604, 7.677], [1.082, 1.369, 10.079], [8.548, 8.969, 5.919], [0.393, 4.509, 6.656], [1.643, 7.716, 12.379], [6.854, 7.806, 7.393], [10.115, 5.268, 9.019], [3.967, 0.745, 9.272], [1.093, 2.293, 11.464], [9.142, 8.653, 8.49], [6.147, 5.694, 6.12], [2.276, 0.732, 5.69], [8.913, 0.657, 7.457], [10.349, 5.94, 15.44], [10.33, 0.14, 5.312], [1.197, 2.517, 8.954], [8.212, 4.478, 7.363], [1.847, 9.07, 11.421], [4.796, 1.503, 5.54], [8.569, 6.814, 10.521], [2.027, 4.667, 6.61], [2.658, 6.522, 10.112], [4.925, 1.168, 18.245], [5.034, 1.855, 9.778], [0.05, 9.358, 8.91], [5.23, 3.464, 9.533], [1.171, 10.21, 12.267], [5.78, 10.364, 11.674], [3.496, 8.924, 11.403], [6.69, 4.342, 6.82], [7.545, 0.778, 5.196], [4.416, 7.71, 5.925], [2.776, 3.269, 6.2], [7.331, 0.123, 11.248], [5.593, 3.934, 7.963], [2.401, 5.958, 5.642], [9.656, 5.201, 7.472], [9.346, 6.672, 6.861], [7.815, 1.644, 11.675], [8.824, 0.057, 5.924], [7.516, 7.742, 11.393], [1.9, 6.368, 11.573], [1.009, 8.609, 10.03], [1.202, 10.078, 6.017], [2.55, 5.073, 8.098], [4.798, 6.534, 8.242], [0.466, 5.628, 11.274], [3.909, 4.134, 10.046], [6.364, 1.635, 5.953], [6.47, 3.802, 10.544], [6.475, 1.238, 7.535], [7.853, 2.999, 10.725], [3.366, 1.736, 6.307], [7.773, 1.135, 8.519], [0.888, 9.844, 7.608], [6.41, 7.13, 14.001], [8.456, 7.984, 7.185], [6.737, 3.186, 5.708], [6.044, 7.957, 10.695], [7.441, 0.047, 9.637], [1.851, 8.677, 5.424], [3.349, 1.328, 16.752], [4.949, 2.316, 23.085], [8.655, 9.112, 17.329], [1.39, 3.966, 19.096], [1.3, 0.56, 19.164], [3.198, 1.168, 23.509], [2.351, 7.441, 15.539], [8.721, 6.134, 17.338], [3.196, 10.234, 21.982], [6.701, 10.232, 21.98], [10.31, 4.961, 19.945], [4.949, 3.569, 21.503], [3.074, 10.392, 19.936], [6.701, 8.859, 23.45], [10.199, 8.858, 23.461], [8.46, 8.821, 21.499], [5.154, 8.059, 13.665], [3.197, 6.42, 23.51], [6.667, 2.319, 19.621], [4.949, 0.845, 21.694], [10.196, 4.978, 21.986], [8.448, 6.097, 21.69], [6.7, 1.167, 23.508], [2.71, 2.295, 18.689], [8.486, 5.731, 19.26], [4.948, 7.567, 23.082], [1.478, 7.572, 19.534], [1.441, 8.821, 21.499], [8.451, 3.571, 21.502], [10.717, 2.307, 19.498], [6.91, 7.412, 19.111], [0.842, 3.919, 17.133], [1.448, 0.848, 21.693], [3.195, 4.98, 21.988], [4.947, 6.094, 21.696], [5.064, 6.092, 19.033], [6.65, 5.086, 19.952], [6.7, 3.609, 23.456], [4.738, 2.505, 15.947], [8.451, 0.848, 21.69], [2.455, 0.619, 15.02], [9.827, 7.457, 19.565], [1.448, 3.57, 21.506], [3.194, 8.86, 23.45], [6.698, 6.419, 23.509], [8.451, 2.315, 23.084], [6.698, 4.981, 21.985], [5.192, 4.57, 16.005], [4.95, 8.819, 21.499], [3.209, 4.889, 15.367], [3.352, 4.656, 19.849], [8.33, 8.885, 19.282], [1.156, 0.752, 17.2], [3.654, 7.54, 19.407], [5.17, 3.952, 18.09], [8.45, 7.567, 23.081], [8.563, 3.794, 18.462], [10.194, 3.607, 23.46], [8.657, 2.06, 19.585], [1.638, 5.677, 16.291], [1.445, 7.568, 23.083], [5.048, 6.261, 17.121], [10.195, 6.415, 23.511], [10.199, 10.229, 21.984], [10.198, 1.164, 23.511], [1.446, 6.095, 21.695], [4.661, 2.772, 19.562], [9.982, 1.662, 14.916], [7.489, 7.645, 15.079], [9.164, 7.653, 16.027], [3.198, 3.61, 23.461], [1.448, 2.314, 23.088], [1.06, 1.302, 13.563], [2.744, 5.367, 12.45], [6.589, 2.246, 17.341], [9.206, 4.19, 16.422], [1.882, 3.996, 10.192], [8.918, 4.149, 11.156], [4.756, 9.512, 19.005], [8.5, 1.323, 17.696], [8.116, 9.249, 11.721], [10.491, 9.13, 15.525], [7.127, 3.848, 16.003], [9.792, 0.394, 16.375], [3.598, 6.65, 13.987], [1.653, 6.045, 18.264], [3.696, 9.88, 17.064], [9.925, 10.396, 19.842], [6.792, 10.076, 19.849], [1.34, 9.002, 18.301], [1.964, 9.305, 16.16], [5.641, 5.723, 14.383]]}, "run_times": ["melt and quench of 2 cells with the learned potential PET-MAD, 64 runs (164 atoms): 2,024 to 5,140 s each on 4 vCPUs (AMD EPYC, Intel Xeon).", "r²SCAN relaxation, 128 runs (164 atoms): 130 to 1,020 s each on 16 vCPUs (AMD EPYC, Intel Xeon).", "HSE06 single point, 4 runs (164 atoms): 425 to 596 s each on 16 vCPUs (AMD EPYC)."]}